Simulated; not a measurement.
{"formula": "Sc2Mg2PtCuZn2", "space_group": "P-4m2", "property": "plasma frequency and Fermi velocity", "method": {"name": "r²SCAN", "program": "The DFT code and BoltzTraP2 26.3.1", "known_error": "In our tests on 28 metals, its plasma frequencies missed the measured ones by 13% in the median and were mostly too high, most of all in the magnets Fe and FeSn, at 1.7 and 2.6 times the measured."}, "notes": ["BoltzTraP2 interpolated the bands from 356 irreducible k-points. The sums over the Fermi surface are at 300 K, without spin–orbit coupling. The plasma frequency is Drude's, unscreened. All electrons are taken to have one mean free path λ, which isn't calculated. Correlations that make electrons heavier are left out."], "values": {"plasma_frequency_eV": 5.13, "rms_fermi_velocity_1e5_m_per_s": 5.71, "resistivity_times_mean_free_path_1e-16_ohm_m2": 11.4, "lowest_plasma_frequency_eV": 5.04, "highest_plasma_frequency_eV": 5.17, "resistivity_times_mean_free_path_along_best_axis_1e-16_ohm_m2": 11.2, "resistivity_times_mean_free_path_along_worst_axis_1e-16_ohm_m2": 11.9}, "structure": {"cell": {"a": 4.564, "c": 6.473}, "sites": [["Sc", "2g", 0, 0.5, 0.2488], ["Mg", "2g", 0, 0.5, 0.7478], ["Pt", "1a", 0, 0, 0], ["Cu", "1c", 0.5, 0.5, 0.5], ["Zn", "1b", 0.5, 0.5, 0], ["Zn", "1d", 0, 0, 0.5]], "relaxed_in": "r²SCAN", "starting_structure": "a calculated one from the Open Quantum Materials Database"}, "ground_state": {"method": "r²SCAN", "program": "dft", "energy_above_hull_meV_per_atom": 35, "magnetic_order": "none"}, "notes_on_the_results": {"notes": ["The plasma frequency is 5.17 eV in the ab plane and 5.04 along c, with a root mean square of 5.13. On their own k-mesh, these sums have 0.52 states per eV and atom at the Fermi level.", "The resistivity times λ is 11.2 × 10⁻¹⁶ Ω m² in the ab plane and 11.9 along c, with a harmonic mean of 11.4."]}, "run_times": {"this_property": ["r²SCAN single point with band energies, 2 runs (8 atoms, 360 k-points): 24 s (bands at 60 k-points) and 31 s (bands at 144 k-points) on 4 vCPUs (AMD EPYC).", "r²SCAN single point with band energies, 3 runs (8 atoms, 360 k-points): from 12 s (bands at 356 k-points) to 17 s (bands at 320 k-points) on 16 vCPUs (AMD EPYC), summing to 45 s.", "BoltzTraP2, band interpolation and Boltzmann transport, 3 runs (8 atoms, 6 bands): from 8 s (60 irreducible k-points) to 8 s (356 irreducible k-points) on 4 vCPUs (AMD EPYC), summing to 24 s.", "Together these used 17 vCPU-minutes."]}}